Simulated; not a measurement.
{"formula": "Sc12GaAl3", "space_group": "P4/mmm", "property": "a calculation that gave no result", "of": {"calculation": "magnetocrystalline anisotropy", "settings": {"functional": "r2SCAN", "self-consistent": false}}, "method": {"name": "magnetocrystalline anisotropy, for the crystal as relaxed in r²SCAN", "program": "dft"}, "notes": ["The remaining notes are on the crystal's structure and ground state.", "r²SCAN can give a metal moments that are too large, or that the real one lacks, and can choose the wrong order."], "structure": {"cell": {"a": 4.428, "c": 17.714}, "sites": [["Sc", "1a", 0, 0, 0], ["Sc", "1b", 0, 0, 0.5], ["Sc", "2g", 0, 0, 0.2484], ["Sc", "4i", 0, 0.5, 0.1232], ["Sc", "4i", 0, 0.5, 0.3744], ["Ga", "1c", 0.5, 0.5, 0], ["Al", "1d", 0.5, 0.5, 0.5], ["Al", "2h", 0.5, 0.5, 0.2488]], "relaxed_in": "r²SCAN", "starting_structure": "a calculated one from the Alexandria database"}, "ground_state": {"method": "r²SCAN", "program": "dft", "energy_above_hull_meV_per_atom": 40, "magnetic_order": "ferromagnetic"}, "notes_on_the_results": {"notes": ["The anisotropy is not settled, since the spins' response to spin–orbit coupling could not be solved."]}, "run_times": {"this_calculation": ["r²SCAN single point with force-theorem magnetic anisotropy, stopped by an error (16 atoms, 144 k-points, spin-polarised): 37 s on 16 vCPUs (AMD EPYC)."]}}